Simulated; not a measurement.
{"molecule": "As(CF3)", "what": "The cross section and rate for the ionisation of (trifluoromethyl)arsenic by electrons, with its polarisability, in the gas", "formula": "CAsF3", "ligands": {"CF3": "trifluoromethyl"}, "about": "Each species is calculated as one molecule in vacuum, in its lowest form found. Molecules are chosen to fill series, and some have never been made.", "series": ["The ions of M(CF3), in the gas", "The ions of AsX, in the gas", "The ions of AsHₙ(CF3), in the gas", "The ions of As(CF3)ₙ, in the gas"], "method": {"structure": "The lowest form found of the neutral, a triplet, from starts that the learned potential OrbMol-v2 proposed. It was relaxed in ωB97X-D3(BJ), in PySCF.", "cross_section": "The binary-encounter-Bethe (BEB) model of Kim and Rudd (Phys. Rev. A 50, 3954), a formula with no fitted constant, on the binding and kinetic energies of Hartree–Fock orbitals from PySCF 2.15.1. Those are in def2-TZVP. The level with the largest share (95%) of the orbital that ωB97X-D3(BJ)'s ion lacks is moved to ωB97M-V's vertical ionisation energy, as is any that lies above that, and the others keep Hartree–Fock's energies, which are often too deep. The rates depend strongly on those levels, so they're rougher than the peak. It's the total over all the ions that a collision gives, but leaves out excitation followed by autoionisation. Orbitals of like energies are listed together. Atoms beyond Ne have that basis uncontracted, and SBKJC core potentials, after Huo and Kim (Chem. Phys. Lett. 319, 576). Ionisation from those cores is left out.", "on_G₀W₀'s_levels": "The same sum, on ωB97X-D3(BJ)'s orbitals in that basis, with their binding energies from PySCF's G₀W₀ (density-fitted, by analytic continuation), and with no level moved. Each estimates a band of the photoelectron spectrum, without spin–orbit coupling, though beyond about 20 eV a real band often breaks up into satellites. Levels that DFT puts deeper than 40 eV only keep DFT's energies, and are marked so. A level's make-up is Löwdin's, in the free atoms' orbitals. Each spin has levels of its own, which only roughly stand for the ion's multiplets.", "dipole_and_polarisability": "ωB97M-V without its VV10 term, in PySCF, with all electrons in x2c-TZVPPall and diffuse functions. The polarisability is the electronic part alone, from the dipole in small static fields."}, "checks_against_measurements": ["On 13 measured peak cross sections of main-group molecules (etchants, CO2 and halides of Si, Ga, Ge and Sn), BEB on Hartree–Fock's levels is off by a mean of 1.54 Å² (20.6%), and it misses the limits that were set beforehand (20% in values, 50% in their differences, and 85% of those with the right sign). Its mean signed error is -9.8%, and its largest is 3.71 Å². Its differences between related molecules are 38% off, and 10 of the 11 that are clearly not zero have the right sign. On those 13, BEB on G₀W₀'s levels is off by 22.7%, and misses the limits too. On 7 more (alcohols, oxides of nitrogen and C2H2), which are too few to judge, the two are off by 12.5% and 20.6%, or 16.1% and 19.5% with a rough value for SiMe4.", "The rates, and the cross sections away from the peak, aren't checked.", "On 240 measured photoelectron bands up to 20 eV, of 50 small closed-shell molecules with no metal (matched in order), G₀W₀ is off by a mean of 0.24 eV (1.6%) and at most 1.0 eV, which passes the limit of 3% that was set beforehand. On 58 measured first bands of closed shells, many with heavy atoms, G₀W₀ is off by a mean of 0.15 eV (1.3%) and at most 0.5 eV, which passes the limit of 3% that was set beforehand. Radicals' aren't checked.", "On 16 measured polarisabilities (of hydrides, halides, three metallocenes and OsO4), ωB97M-V is off by a mean of 0.31 Å³ (3.6%), which passes the limit of 6% that was set beforehand, as do its trends. It had no case like this one, so this counts as unchecked."], "vertical_ionisation_energy_eV": {"ωB97M-V": 9.89, "PBE0-D3(BJ)": 10.02, "r²SCAN-D4": 10.09, "B2GP-PLYP-D3(BJ)": 9.98, "CCSD(T)": 10.03}, "Hartree–Fock_orbitals_[binding_eV,kinetic_eV,electrons]": [[10.7, 15.8, 2, "moved to the ionisation energy"], [12.2, 38.6, 1], [12.9, 45.3, 1], [17.7, 94.5, 2], [17.8, 42.7, 1], [18.1, 90.9, 4], [19.3, 84.8, 4], [20.4, 57.2, 1], [22.3, 75.6, 4], [22.7, 54.0, 1], [24.1, 44.3, 1], [26.5, 75.0, 1], [26.9, 61.6, 1], [44.4, 105.3, 4], [47.0, 91.6, 2], [313.1, 436.5, 2], [716.7, 1013.4, 6]], "BEB_cross_section_Å²": {"10 eV": 0.0209, "12 eV": 0.418, "15 eV": 1.12, "20 eV": 2.18, "30 eV": 4.38, "50 eV": 6.57, "70 eV": 7.33, "100 eV": 7.51, "200 eV": 6.48, "500 eV": 4.11, "1000 eV": 2.58}, "its_peak": {"eV": 92, "Å²": 7.52}, "BEB_rate_coefficient_for_Maxwellian_electrons_m³_per_s": {"kT = 2 eV": {"value": 2e-16, "with_the_methods'_highest_and_lowest_ionisation_energies": [1.7e-16, 2e-16]}, "kT = 3 eV": {"value": 1.5e-15, "with_the_methods'_highest_and_lowest_ionisation_energies": [1.3e-15, 1.5e-15]}, "kT = 5 eV": {"value": 8.8e-15, "with_the_methods'_highest_and_lowest_ionisation_energies": [8.3e-15, 8.8e-15]}, "kT = 10 eV": {"value": 4.5e-14, "with_the_methods'_highest_and_lowest_ionisation_energies": [4.4e-14, 4.5e-14]}}, "on_G₀W₀'s_levels": {"G₀W₀_levels_[binding_eV,kinetic_eV,electrons,make-up]": [[10.2, 17.3, 2, "95% As 4p"], [11.6, 48.9, 1, "36% As 4p, 30% F 2p"], [12.2, 51.9, 1, "36% As 4p, 34% F 2p"], [15.3, 96.5, 2, "100% F 2p"], [15.9, 91.3, 4, "98% F 2p"], [16.7, 47.3, 1, "49% As 4s, 47% F 2p"], [16.9, 85.2, 4, "99% F 2p"], [18.0, 55.1, 1, "56% F 2p, 30% As 4s"], [20.2, 77.4, 4, "75% F 2p"], [20.5, 44.3, 1, "38% F 2p, 30% C 2p"], [21.5, 48.0, 1, "38% F 2p, 35% As 4s"], [23.6, 58.0, 1, "32% F 2p, 22% As 4s"], [23.6, 73.7, 1, "46% F 2p, 22% C 2s"], [38.1, 105.8, 4, "82% F 2s"], [40.8, 90.0, 2, "69% F 2s, 20% C 2s"], [286.5, 436.0, 2, "100% C 1s", "DFT's"], [674.9, 1012.8, 6, "100% F 1s", "DFT's"]], "BEB_cross_section_Å²": {"12 eV": 0.34, "15 eV": 1.03, "20 eV": 2.4, "30 eV": 5.0, "50 eV": 7.46, "70 eV": 8.3, "100 eV": 8.47, "200 eV": 7.29, "500 eV": 4.61, "1000 eV": 2.88}, "its_peak": {"eV": 92, "Å²": 8.49}, "BEB_rate_coefficient_for_Maxwellian_electrons_m³_per_s": {"kT = 2 eV": 1.7e-16, "kT = 3 eV": 1.4e-15, "kT = 5 eV": 9.2e-15, "kT = 10 eV": 5.1e-14}, "agreement": "Its first level, at 10.16 eV, is 2% above ωB97M-V's vertical ionisation energy without its spin–orbit shift. Its peak is 13% above that on Hartree–Fock's levels, and its rate at kT = 3 eV is 3% below theirs."}, "in_ωB97M-V": {"dipole_moment_D": 1.93, "mean_polarisability_Å³": 6.81}, "atoms_in_ωB97X-D3(BJ)_Å": "As 0.000 0.000 0.000; F -0.673 -0.787 -2.600; C -0.359 0.346 -1.941; F -1.384 1.203 -2.113; F 0.712 0.880 -2.558", "run_times": ["ωB97X-D3(BJ) relaxations of a neutral species, with its vibrations, and its single points in four functionals and with spin–orbit coupling, and its ions at that structure, its Hartree–Fock orbitals and its dipole in small fields, in PySCF (5 atoms): 539 s on 4 vCPUs (AMD EPYC).", "ωB97X-D3(BJ) single points of a neutral and its cation, with the neutral's Hartree–Fock orbitals and G0W0 levels, in PySCF (5 atoms): 63 s on 4 vCPUs (Intel Xeon)."]}